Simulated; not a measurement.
{"formula": "NaCoH2BP2O9", "space_group": "P2_1/c", "property": "dielectric response", "method": {"name": "r²SCAN+U (U = 2.3 eV on Co) finite displacements for the vibrations and the Born charges, by forces and Berry phases, and HSE06 perturbation theory for the electronic permittivity, at 0 K, in its magnetic order", "program": "dft", "known_error": "In our tests of this method on magnetic insulators in which HSE06 gave a value, most of them with a U, the electronic permittivity was typically 5% from the measured one (12 crystals, whose mean errors reached 10%), and the static one typically 7% (15, many measured at room temperature, whose mean errors reached 21%), but no tested crystal was molecular or hydrogen-bonded."}, "notes": ["Perturbation theory here doesn't take r²SCAN with spin, so the electronic permittivity is HSE06's, on the same structure.", "Any group that turns in the real crystal, and would add to the static permittivity, is held here in one orientation.", "The indices and the reflectance, at normal incidence, hold well below the gap and above the vibrations, and the polarisability is by Clausius and Mossotti's relation. A single permittivity is a mean over directions, and the single index and the reflectance follow from the mean electronic permittivity. The principal indices are listed lowest first, and the birefringence is their spread.", "Tensors have x along a and y in the plane of a and b, and a Born tensor is that of the atom at its site's listed position, with a row for each direction of the field. An element's sites are numbered in the structure's order.", "The listed frequencies are harmonic, at Γ and transverse, with each degenerate set given once. Stability away from Γ wasn't calculated.", "The remaining notes are on the crystal's structure and ground state.", "In our tests on oxides, the gap in r²SCAN with a U missed measured ones by 0.5 eV on average, and was about as often too wide as too narrow.", "r²SCAN+U can choose the wrong magnetic order, or give one to a crystal that really has none."], "caution": "Some of these results are doubtful; see the notes after them.", "structure": {"cell": {"a": 6.52, "b": 11.348, "c": 9.622, "beta": 107.44}, "sites": [["Na", "4e", 0.0722, 0.187, 0.0527], ["Co", "4e", 0.3815, 0.0758, 0.5992], ["H", "4e", 0.2597, 0.6718, 0.709], ["H", "4e", 0.423, 0.6391, 0.2271], ["B", "4e", 0.2681, 0.5468, 0.3488], ["P", "4e", 0.077, 0.5627, 0.8166], ["P", "4e", 0.4684, 0.1733, 0.9332], ["O", "4e", 0.0324, 0.5481, 0.2748], ["O", "4e", 0.0702, 0.1143, 0.605], ["O", "4e", 0.1046, 0.6557, 0.7014], ["O", "4e", 0.301, 0.5301, 0.9123], ["O", "4e", 0.3065, 0.6441, 0.4541], ["O", "4e", 0.3177, 0.066, 0.9285], ["O", "4e", 0.3642, 0.2248, 0.4835], ["O", "4e", 0.3951, 0.5579, 0.2486], ["O", "4e", 0.4926, 0.6934, 0.7137]], "relaxed_in": "r²SCAN+U (U = 2.3 eV on Co)", "starting_structure": "a calculated one from the Materials Project"}, "values": {"static_permittivity": 5.5, "electronic_permittivity": 2.48, "ionic_permittivity": 3.03, "refractive_index": 1.57, "principal_refractive_indices": [1.564, 1.568, 1.591], "birefringence": 0.027, "reflectance_below_the_gap": 0.05, "electronic_polarisability_Å3_per_formula_unit": 13.4, "static_permittivity_tensor": [[5.91, 0, 0.45], [0, 4.82, 0], [0.45, 0, 5.77]], "electronic_permittivity_tensor": [[2.53, 0, -0.01], [0, 2.44, 0], [-0.01, 0, 2.46]], "born_charges_e": [{"site": "Na", "mean": 1.15, "tensor": [[1.23, 0.03, -0.06], [0.06, 1.11, 0.07], [-0.03, 0.06, 1.11]]}, {"site": "Co", "mean": 2.29, "tensor": [[2.32, 0.14, -0.09], [0.11, 2.2, -0.11], [-0.09, 0.01, 2.36]]}, {"site": "H1", "mean": 0.82, "tensor": [[1.73, 0.27, -0.03], [0.35, 0.4, 0.03], [-0.39, -0.07, 0.34]]}, {"site": "H2", "mean": 0.56, "tensor": [[0.38, 0.2, -0.04], [0.22, 0.91, -0.11], [-0.06, -0.12, 0.39]]}, {"site": "B", "mean": 2.49, "tensor": [[2.38, 0, 0.43], [0.24, 2.5, 0.14], [0.17, 0.25, 2.6]]}, {"site": "P1", "mean": 3.42, "tensor": [[4.04, 0.32, 0.17], [-0.04, 2.88, -0.13], [0.44, 0.06, 3.35]]}, {"site": "P2", "mean": 3.49, "tensor": [[3.15, 0.01, -0.37], [-0.35, 3.63, -0.04], [-0.02, 0.26, 3.7]]}, {"site": "O1", "mean": -1.62, "tensor": [[-1.9, -0.36, -0.68], [-0.27, -1.43, -0.48], [-0.63, -0.52, -1.53]]}, {"site": "O2", "mean": -1.53, "tensor": [[-2.25, -0.21, 0.34], [-0.24, -1.12, 0.17], [0.29, 0.2, -1.23]]}, {"site": "O3", "mean": -1.48, "tensor": [[-1.91, -0.59, 0.33], [-0.41, -1.21, 0.44], [0.36, 0.44, -1.31]]}, {"site": "O4", "mean": -1.65, "tensor": [[-2.17, 0.11, -0.5], [0.11, -1.12, 0.43], [-0.58, 0.43, -1.68]]}, {"site": "O5", "mean": -1.67, "tensor": [[-1.4, -0.19, -0.44], [-0.3, -1.6, -0.72], [-0.51, -0.67, -2.02]]}, {"site": "O6", "mean": -1.64, "tensor": [[-1.34, -0.58, -0.16], [-0.53, -2.31, -0.39], [-0.21, -0.49, -1.27]]}, {"site": "O7", "mean": -1.59, "tensor": [[-1.28, -0.48, 0.29], [-0.63, -2.14, 0.59], [0.3, 0.57, -1.35]]}, {"site": "O8", "mean": -1.31, "tensor": [[-1.23, -0.1, 0.34], [-0.22, -1.29, -0.05], [0.4, -0.12, -1.41]]}, {"site": "O9", "mean": -1.74, "tensor": [[-1.75, 0.09, 0.49], [-0.02, -1.4, -0.01], [0.57, 0.1, -2.05]]}], "infrared_active_frequencies_cm-1": [55, 83, 98, 115, 119, 124, 135, 142, 143, 152, 158, 163, 167, 170, 172, 188, 188, 192, 197, 203, 217, 229, 231, 235, 247, 279, 282, 286, 295, 301, 308, 328, 332, 342, 348, 367, 383, 397, 408, 424, 427, 448, 449, 501, 508, 512, 516, 526, 534, 557, 561, 577, 582, 593, 600, 620, 629, 637, 651, 718, 718, 832, 837, 863, 866, 874, 881, 936, 944, 953, 972, 999, 1008, 1035, 1038, 1055, 1058, 1064, 1072, 1116, 1123, 1150, 1150, 1186, 1219, 1237, 1237, 1320, 1321, 2856, 2857, 3577, 3585], "permittivity_that_each_adds": [0.01, 0.01, 0.07, 0.02, 0.02, 0.03, 0.04, 0.06, 0.19, 0.02, 0.0, 0.03, 0.0, 0.04, 0.04, 0.0, 0.13, 0.28, 0.03, 0.05, 0.0, 0.18, 0.11, 0.16, 0.0, 0.09, 0.0, 0.02, 0.0, 0.03, 0.03, 0.01, 0.0, 0.01, 0.0, 0.01, 0.06, 0.01, 0.01, 0.01, 0.02, 0.0, 0.05, 0.01, 0.0, 0.03, 0.15, 0.01, 0.0, 0.04, 0.02, 0.01, 0.0, 0.01, 0.0, 0.01, 0.0, 0.0, 0.03, 0.03, 0.01, 0.06, 0.01, 0.01, 0.0, 0.01, 0.0, 0.06, 0.14, 0.03, 0.03, 0.02, 0.06, 0.04, 0.0, 0.01, 0.02, 0.03, 0.03, 0.01, 0.01, 0.07, 0.01, 0.0, 0.01, 0.02, 0.02, 0.0, 0.01, 0.0, 0.04, 0.01, 0.0], "other_optical_frequencies_cm-1": [77, 90, 99, 109, 111, 114, 118, 128, 138, 148, 150, 158, 166, 167, 171, 180, 189, 193, 203, 206, 210, 210, 216, 217, 232, 235, 237, 252, 253, 274, 283, 285, 287, 300, 307, 314, 343, 351, 381, 390, 416, 417, 428, 429, 462, 467, 498, 501, 502, 507, 529, 536, 539, 544, 571, 580, 588, 589, 621, 622, 647, 651, 689, 692, 853, 854, 867, 868, 908, 912, 935, 936, 963, 970, 975, 984, 996, 1006, 1074, 1077, 1079, 1105, 1110, 1122, 1149, 1155, 1195, 1212, 1217, 1246, 1322, 1327, 2857, 2859, 3576, 3592], "highest_polar_longitudinal_frequency_cm-1": 3592}, "ground_state": {"method": "r²SCAN+U", "program": "dft", "energy_above_hull_meV_per_atom": 0, "magnetic_order": "ferromagnetic", "kind_of_order_is_decided_in_this_method": false}, "notes_on_the_results": {"notes": ["Of the 3.03 that the ions add to the mean permittivity, 0.28 comes from the vibration at 192 cm⁻¹ (kinetic energy 39% O, 34% Co and 20% Na). The lowest vibration that adds 0.1 or more is at 143 cm⁻¹ (49% O and 39% Na), and adds 0.19. The polar vibrations' mean frequency, weighted by what each adds and taken over inverse squares, is 241 cm⁻¹. That leaves out those under 115 cm⁻¹, which together add only 0.08.", "The lowest optical vibration's kinetic energy is 44% O, 22% Co, 18% P and 12% Na, and the highest one's 94% H.", "A proton lies in a short hydrogen bond, which harmonic vibrations describe poorly.", "The structure's symmetry forbids piezoelectricity.", "A comparison in PBEsol, with a U of 3.32 eV on Co, on the crystal relaxed again, gave no result. The electrons, or their response, did not reach self-consistency. That relaxation, and any run in PBEsol with phonons or Berry phases, count in this record's times, but not in its values.", "The remaining notes are on the crystal's structure and ground state.", "The magnetic order is undecided, since the lowest states are too close to rank with confidence."]}, "run_times": {"this_property": ["r²SCAN+U finite-difference Γ-point phonons with their ground state (64 atoms, 12 k-points, spin-polarised): 59 min on 16 vCPUs (Intel Xeon).", "r²SCAN+U single point with Berry-phase polarisation, 97 runs (64 atoms, 24 k-points, spin-polarised): 38 s to 2.7 min each on 16 vCPUs, summing to 2.1 h.", "HSE06 single point (64 atoms, 6 k-points, spin-polarised): 26 min on 16 vCPUs (Intel Xeon).", "HSE06 DFPT permittivity and Born charges with their ground state (64 atoms, 6 k-points, further k-points of its own for the field's response, spin-polarised): 22 min on 32 vCPUs (Intel Xeon).", "PBEsol+U single point, 3 runs (64 atoms, spin-polarised): from 11 s (12 k-points) to 68 s (60 k-points) on 16 vCPUs, summing to 1.8 min.", "PBEsol+U search for the lowest filling of the orbitals (64 atoms, 6 k-points, spin-polarised, light settings): 2.6 min on 16 vCPUs (Intel Xeon).", "PBEsol+U relaxation (64 atoms, 12 k-points, spin-polarised, 9 steps): 48 s on 16 vCPUs (Intel Xeon).", "PBEsol+U single point with band energies, 2 runs (64 atoms, 60 k-points, spin-polarised): 63 s (bands at 30 k-points) and 2.3 min (bands at 71 k-points) on 16 vCPUs (Intel Xeon).", "PBEsol+U DFPT Γ-point phonons, permittivity and Born charges with their ground state, with its SCF unconverged, 2 runs (64 atoms, 12 k-points, spin-polarised): 3.9 to 8.9 h each on 16 vCPUs (Intel Xeon).", "Together these used 276 vCPU-hours."]}}